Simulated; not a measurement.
{"formula": "LaPd2PtP", "space_group": "P4/nmm", "property": "orbital make-up of the electronic states", "method": {"name": "r²SCAN, with Löwdin's projections of the states", "program": "our DFT code", "known_error": "In our tests on 61 crystals, our DFT code and VASP agreed within 0.05 eV on a centre and 1 point on a share nine times in ten, but another choice of orbitals often changes a share by 10 to 60% of itself, and typically moves a centre by 0.1 eV, or by 0.3 for an early metal's d and 0.7 for a metal's p."}, "notes": ["Our DFT code projects the states on free atoms' orbitals, made orthogonal by Löwdin's method, and our own script averages over energy, so counts and shares are approximate.", "A shell's centre is the mean energy of the middle 80% of its filled states, over all its element's atoms, and its marks are the means around their 10% and 90% points. Its count includes its share of the bonds, so a formally empty shell has one too.", "Energies are from the Fermi level, and states are counted down to −12 eV, or −17 for La 5d and P 3p. A shell may have gaps between its marks, so its centre is a mean and needn't be a level. Weight in a distant band can pull a mark far out, and the centre too.", "Densities of states are of both spins, and are converged to about 5%, except beside narrow peaks and in dips. Those at the Fermi level are averaged over about 0.1 eV, so beside a steep edge they take in its tail.", "The rest of the states lies in shells that aren't named, such as most elements' outer s, or in no orbital, as between the atoms. Most metals' empty p shells aren't projected on, so their neighbours' counts and shares take in part of that weight.", "The d shell of La is wide enough to take in part of the neighbours' states, so its weight in the filled states and at the Fermi level can be too high.", "The f shell of La is empty in the free atom, so its count is mixed in from other states, and its weight in the filled states and at the Fermi level depends much on the projection.", "These states are calculated without spin–orbit coupling, which would split Pt 5d."], "values": {"filled_shells": {"La 5d": {"electrons_per_atom": 1.9, "centre_eV": -3.48, "lower_mark_eV": -7.0, "upper_mark_eV": -0.8}, "La 4f": {"electrons_per_atom": 0.2, "centre_eV": -2.56, "lower_mark_eV": -4.9, "upper_mark_eV": -0.4}, "Pd 4d": {"electrons_per_atom": 9.2, "centre_eV": -3.28, "lower_mark_eV": -5.3, "upper_mark_eV": -1.7}, "Pt 5d": {"electrons_per_atom": 8.9, "centre_eV": -3.74, "lower_mark_eV": -5.4, "upper_mark_eV": -1.8}, "P 3p": {"electrons_per_atom": 3.6, "centre_eV": -4.52, "lower_mark_eV": -6.7, "upper_mark_eV": -0.8}}, "states_at_the_fermi_level_per_eV_per_atom": 0.39, "mean_states_per_eV_per_atom_in_ranges_from_the_fermi_level": {"−1.5 to 0 eV": 0.42, "−0.3 to 0 eV": 0.46, "0 to 0.3 eV": 0.41, "0 to 1.5 eV": 0.51}, "shares_at_the_fermi_level_percent": {"Pd 4d": 31, "La 5d": 21, "P 3p": 18, "Pt 5d": 10, "La 4f": 2, "the rest": 19}, "states_at_the_fermi_level_per_eV_per_atom_of_its_element": {"La 5d": 0.4, "La 4f": 0.044, "Pd 4d": 0.3, "Pt 5d": 0.19, "P 3p": 0.34}}, "structure": {"origin_choice": 2, "cell": {"a": 5.804, "c": 5.505}, "sites": [["La", "2a", 0.75, 0.25, 0], ["Pd", "4e", 0, 0, 0.5], ["Pt", "2c", 0.25, 0.25, 0.1485], ["P", "2c", 0.25, 0.25, 0.7272]], "relaxed_in": "r²SCAN", "starting_structure": "a calculated one, made by putting other elements into a structure from the Materials Project or the Crystallography Open Database and relaxing it with the learned potential PET-OMat"}, "ground_state": {"method": "r²SCAN", "program": "our DFT code", "energy_above_hull_meV_per_atom": 0, "magnetic_order": "none"}, "notes_on_the_results": {"notes": ["Within 1.5 eV of the Fermi level the density of states, per eV and atom and averaged over about 0.1 eV, is highest (0.85) at +0.95 eV. It stays above half of that from +0.43 to +1.28 eV. Within 1.5 eV of the Fermi level it is lowest (0.23) at −1.10 eV."]}, "run_times": {"this_property": ["Our DFT code, r²SCAN single point with density of states (10 atoms, 252 k-points, 12×12×12 k-mesh for the density of states): 18 s on 16 vCPUs (AMD EPYC)."]}}